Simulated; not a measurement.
{"formula": "LaIn", "space_group": "Cmcm", "property": "optical response and colour of a metal", "method": {"name": "r²SCAN", "program": "dft", "known_error": "In our tests on 21 metals, its reflectance near 633 nm missed the measured one by 4 percentage points in the median, but by 19 to 28 in copper, TiN and AuAl₂, and in an earlier test by 38 in VN."}, "notes": ["The spectrum is that of independent particles, without local fields or spin–orbit coupling. The free electrons' damping isn't calculated, but taken as 0.1 eV. The transitions between bands are smeared by 0.1 eV, and their lifetimes, which would smooth peaks and dips, are left out.", "A reflectance is a flat surface's at normal incidence, and the colour is that of its mirror reflection in daylight. They and ε are means over polarisations. The film is free-standing and has that mean ε, and the sunlight is AM1.5G. The sphere is far smaller than the wavelength, and a value for a range is a mean over photon energy.", "r²SCAN misplaces the f levels of La, so the transitions from or to them are unreliable.", "The lowest plasmon is taken as the first energy at which ε₁ rises through zero with an ε₂ under 2, or under 5 if that zero is sharp. The strongest peak of energy loss can lie far higher. Over 8 eV ε₁ often grazes zero, so the plasmon can be many eV wide, and another zero could have counted. Its energy hasn't been tested against measurement."], "caution": "The crystal's structure or ground state is in some doubt; see the notes after the results.", "structure": {"cell": {"a": 4.861, "b": 11.966, "c": 4.582}, "sites": [["La", "4c", 0, 0.1353, 0.25], ["In", "4c", 0, 0.4223, 0.25]], "relaxed_in": "r²SCAN", "starting_structure": "a guess, made by putting other elements into another crystal's structure, and relaxing or resizing it with learned potentials"}, "values": {"unscreened_plasma_energy_of_free_electrons_eV": 1.96, "least_unscreened_plasma_energy_over_polarisations_eV": 1.75, "polarisation_of_plasmon_and_onset": "along c", "lowest_plasmon_eV": 11.3, "interband_onset_eV": null, "reflectance_percent": {"450 nm": 45, "550 nm": 53, "633 nm": 52, "650 nm": 51}, "permittivity_at_633_nm": {"ε1": 2.2, "ε2": 20}, "interband_ε2": {"0.5 eV": 28, "0.75 eV": 33, "1 eV": 26, "1.25 eV": 19, "1.5 eV": 21, "2 eV": 20, "3 eV": 7.6, "5 eV": 9.0}, "colour_CIELAB": {"L*": 78, "a*": -4, "b*": 7, "C*": 8}, "sunlight_absorbed_by_an_opaque_piece_percent": 50, "daylight_through_a_10_nm_film_percent": 27, "width_of_hyperbolic_range_eV": 0.0, "absorption_of_a_small_sphere_in_water_um2_per_um3": {"400 to 700 nm": 22, "700 to 1350 nm": 5.7}, "mean_interband_ε2_from_800_to_2500_nm": 26}, "ground_state": {"method": "r²SCAN", "program": "dft", "energy_above_hull_meV_per_atom": 23, "magnetic_order": "none"}, "notes_on_the_results": {"notes": ["The free electrons' plasma energy is 1.96 eV (2.0 along a, 1.8 along b and 2.1 along c). The plasmon is given for light polarised along c, where the crystal conducts best. That polarisation's ε₁ first rises through zero at 0.30 eV, but with an ε₂ of 51 that is too damped to count as a plasmon. The lowest zero that is sharp, or has little loss, is the plasmon at 11.30 eV.", "Up to 8 eV, the mean ε₂ of the transitions between bands has local peaks of 33 at 0.7 eV and 11 at 4.6 eV. For light polarised along c, the ε₂ of the transitions between bands is already over 1 at 0.3 eV, the lowest energy that is looked at, so no onset is given. A clear window, in which it stays under 1 just above the plasmon, is looked for only where the plasmon lies under 5 eV.", "At 633 nm, depending on the polarisation, it reflects 51% along a, 56% along b and 47% along c, a contrast of 9 points.", "Between 0.5 and 5 eV, a small sphere of it in water absorbs with its most prominent peak at 3.08 eV, where its cross-section for each volume is 38 μm² per μm³ and ε is −0.98 + 6.4i for the polarisation that absorbs most. By 5 eV that cross-section has risen further, to 57. The sphere's plasmon needs ε₁ near −3.5 and a small ε₂.", "From 4.08 eV to 4.63 eV, ε₁ is negative for one polarisation and positive for another, and that is the widest of several such stretches. But to count as hyperbolic it has to be larger in size than ε₂ in both, and no such range is 0.05 eV wide. Within that stretch it comes nearest at 4.28 eV, where ε is 2.6 + 10i along a, 0.36 + 7.4i along b and −1.5 + 10i along c.", "The remaining notes are on the crystal's structure and ground state.", "The crystal lies 23 meV per atom above another structure of this formula, one from our own calculations in space group I4/mmm."]}, "run_times": {"this_property": ["r²SCAN single point with independent-particle optics (4 atoms, 480 k-points, 240-point k-mesh for the optics, 86 bands, k·p interpolation between the k-points): 65 s on 4 vCPUs (Intel Xeon)."]}}